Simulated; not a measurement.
{"formula": "Zn2SiO4", "space_group": "I-42d", "property": "spin–orbit splittings at the band edges", "method": {"name": "r²SCAN with spin–orbit coupling", "program": "dft", "known_error": "In our tests on 11 semiconductors with no atom heavier than tellurium, r²SCAN's split-off energies were typically 5% under the measured ones (in Carrier and Wei, arXiv:cond-mat/0403409), while its gaps are usually too narrow, and its spin splittings have had only one test against measurement (Sakano et al., arXiv:1205.3005)."}, "notes": ["The bands, and so the gap, were made self-consistent with spin–orbit coupling, with no atom moved.", "Coordinates of k are in the reciprocal axes of the conventional cell.", "The remaining notes are on the crystal's structure and ground state.", "The measured crystal that matches it was made under high pressure, and may be only metastable at normal pressure.", "A real form can lie above another if it is made at high pressure or temperature. DFT can also misrank two forms, as r²SCAN puts rutile above anatase, and hcp Co above bcc.", "The gap in r²SCAN is typically 20 to 30% too narrow, by our tests."], "caution": "The crystal's structure or ground state is in some doubt; see the notes after the results.", "values": {"r²SCAN_gap_without_the_coupling_eV": 3.4, "r²SCAN_gap_with_the_coupling_eV": 3.4, "valence_top_at": "near k = (0.43, 0, 0.32)", "conduction_bottom_at": "Γ", "valence_spin_splitting_meV": 9, "conduction_spin_splitting_meV": 0, "conduction_spin_splitting_coefficient_α_eV_Å": "under 0.05"}, "measured": ["Measured on Zn2SiO4 (willemite, R-3): band gap 5.4 eV."], "structure": {"cell": {"a": 7.013, "c": 6.442}, "sites": [["Zn", "8d", 0.3438, 0.25, 0.125], ["Si", "4a", 0, 0, 0], ["O", "16e", 0.0151, 0.693, 0.3921]], "relaxed_in": "r²SCAN", "starting_structure": "a measured one from the Crystallography Open Database"}, "ground_state": {"method": "r²SCAN", "program": "dft", "energy_above_hull_meV_per_atom": 15, "magnetic_order": "none"}, "notes_on_the_results": {"notes": ["Without the coupling, neither edge is a threefold level that lies clear of the other bands, so no split-off energy is given.", "Spins at the valence edge: the band's two branches lie 8.9 meV apart. The edge lies 0.185 Å⁻¹ from the zone-boundary point k = (0.5, 0, 0.5), where time reversal makes them meet, and 16 meV higher than the band there. That is more than the splitting, so the edge has been moved by something else, and no Rashba coefficient describes it.", "Spins at the conduction edge: the band's two branches lie within 1 meV of each other. Near Γ they have no splitting that is linear in k, or one with a coefficient under 0.05 eV Å.", "The remaining notes are on the crystal's structure and ground state.", "The crystal lies 15 meV per atom above another structure of this formula, a measured one (COD 9007627) in space group R-3."]}, "run_times": {"this_property": ["r²SCAN+SOC single point with band energies (14 atoms, 4×4×4 k-mesh, with a search for the band edges): 85 s on 16 vCPUs (AMD EPYC)."]}}